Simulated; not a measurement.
{"formula": "Y3Cr2N6", "space_group": "C2/m", "property": "magnetic moments under pressure", "method": {"name": "r²SCAN, from cells of slightly less and more volume with the shape and atoms relaxed, at 0 K", "program": "dft", "known_error": "In our tests of r²SCAN on three strongly magnetic metals, the net moment's fall with pressure was within 12% of the measured one in two of them, but three times too small in YFe₂, and in 29 crystals whose d ln m/d ln V was 1 or more, another meta-GGA found no magnetic order in half, and typically differed by a factor of two in the rest."}, "notes": ["The remaining notes are on the crystal's structure and ground state.", "The crystal's structure is within 0.1 Å of space group Immm.", "r²SCAN can give a metal moments that are too large, or that the real one lacks, and can choose the wrong order."], "caution": "The crystal's structure or ground state is in some doubt; see the notes after the results.", "values": {"log_moment_slope_with_log_volume": 1.9, "hydrostatic_bulk_modulus_GPa": 170}, "structure": {"cell": {"a": 19.123, "b": 3.612, "c": 3.894, "beta": 101.66}, "sites": [["Y", "2a", 0, 0, 0], ["Y", "4i", 0.1783, 0, 0.1812], ["Cr", "4i", 0.3971, 0, 0.3949], ["N", "4i", 0.08, 0, 0.5775], ["N", "4i", 0.3019, 0, 0.3072], ["N", "4i", 0.4108, 0, 0.9138]], "relaxed_in": "r²SCAN", "starting_structure": "a calculated one from the Alexandria database"}, "ground_state": {"method": "r²SCAN", "program": "dft", "energy_above_hull_meV_per_atom": 140, "magnetic_order": "antiferromagnetic"}, "notes_on_the_results": {"notes": ["With 2% less and more volume (steps of 0.02 in ln V), and the shape and atoms relaxed, in the same magnetic order, the pressure changes by +3.46 and −3.34 GPa, which is a bulk modulus of 170 GPa. Each 1% of volume changes a by 0.33%, b by 0.00% and c by 0.67%, and the angles too.", "The integral of the spin density's size, which is 0.30 μB per atom, changes by −4.02% when squeezed and by +3.60% when stretched, so d ln m/d ln V is 1.90.", "The remaining notes are on the crystal's structure and ground state.", "The crystal's relaxation began in space group I4/mmm with 11 atoms in the primitive cell, and didn't keep that symmetry.", "Against the structure on which the magnetic orders were first compared, the lowest one's relaxation strains the crystal by up to 3.8% and shifts atoms by up to 0.09 Å."]}, "run_times": {"this_property": ["r²SCAN relaxation in a fixed cell, 9 runs (22 atoms, 405 k-points, spin-polarised): from 56 s (3 steps) to 2.3 min (6 steps) on 16 vCPUs (Intel Xeon), summing to 14 min."]}}